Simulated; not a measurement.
{"formula": "CoInTiSe3", "space_group": "P2_1/m", "property": "Bader charges", "method": {"name": "r²SCAN, with Bader's analysis of the density", "program": "our DFT code", "known_error": "In our tests on over 100 crystals, our DFT code's and VASP's mean charges of an element differed by 0.01 e in the median, and by about 0.3 e at most, in perchlorates, where our DFT code's match a calculation with all the electrons."}, "notes": ["Sites are numbered by element in the order of the structure's list, and are given only where an element's atoms differ by 0.05 e or more.", "A Bader charge is not an oxidation state: in a salt it's usually smaller, and in an alloy it also counts how the atoms share the space.", "Our own script averages the atoms' charges, and gives any maximum of the density on a bond between two like atoms of a non-metal or metalloid to those atoms.", "The remaining notes are on the crystal's structure and ground state.", "r²SCAN's large moments can open a gap in a chalcogenide or pnictide of Fe, Co or Ni that is really a metal, as FeSe is, though a real gap may also be over twice as wide.", "r²SCAN can choose the wrong magnetic order, or give one to a crystal that really has none.", "r²SCAN puts the magnetic metals Cr, Fe and Co too low in energy beside many of their compounds, so this crystal's energy above the hull may be too high."], "caution": "The crystal's structure or ground state is in some doubt; see the notes after the results.", "values": {"mean_charges_e": {"Co": 0.47, "In": 0.65, "Ti": 1.65, "Se": -0.92}, "charges_of_unlike_sites_e": {"Se1": -0.91, "Se2": -1.01, "Se3": -0.85}, "mean_basin_volumes_Å3": {"Co": 13.1, "In": 29.1, "Ti": 9.9, "Se": 28.5}}, "structure": {"cell": {"a": 8.053, "b": 3.647, "c": 10.291, "beta": 114.52}, "sites": [["Co", "2e", 0.0723, 0.25, 0.112], ["In", "2e", 0.3124, 0.25, 0.7784], ["Ti", "2e", 0.7116, 0.25, 0.6719], ["Se", "2e", 0.0756, 0.25, 0.3424], ["Se", "2e", 0.5496, 0.25, 0.3849], ["Se", "2e", 0.7579, 0.25, 0.9284]], "relaxed_in": "r²SCAN", "starting_structure": "a calculated one from the Alexandria database"}, "ground_state": {"method": "r²SCAN", "program": "our DFT code", "energy_above_hull_meV_per_atom": 94, "magnetic_order": "antiferromagnetic"}, "notes_on_the_results": {"notes": ["The remaining notes are on the crystal's structure and ground state.", "The crystal's relaxation moved far from the starting structure.", "In its magnetic order, a distortion shifts atoms by up to 0.02 Å, which is averaged out in the structure that is given."]}, "run_times": {"this_property": ["Our DFT code, r²SCAN single point with Bader charges (48 atoms, 36 k-points, spin-polarised): 5.5 min on 16 vCPUs (AMD EPYC)."]}}